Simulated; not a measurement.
{"formula": "LaAu9Zn3", "space_group": "C2/m", "property": "band gap", "method": {"name": "HSE06, without phonons or spin–orbit coupling", "program": "dft", "known_error": "In our tests HSE06 closed several narrow gaps, of up to 0.3 eV, and an optical one of 0.75 eV. A zero can also be false where the real crystal has a lower symmetry."}, "values": {"band_gap_eV": 0.0, "band_gap_with_spin_orbit_eV": null}, "structure": {"cell": {"a": 5.346, "b": 13.407, "c": 6.94, "beta": 108.33}, "sites": [["La", "2a", 0, 0, 0], ["Au", "2c", 0, 0, 0.5], ["Au", "8j", 0.0793, 0.3907, 0.215], ["Au", "8j", 0.1358, 0.178, 0.3315], ["Zn", "2d", 0, 0.5, 0.5], ["Zn", "4e", 0.25, 0.25, 0]], "relaxed_in": "r²SCAN", "starting_structure": "a calculated one from the Alexandria database"}, "ground_state": {"method": "r²SCAN", "program": "dft", "energy_above_hull_meV_per_atom": 0, "band_gap_eV": 0.0, "band_gap_with_spin_orbit_eV": 0.0, "magnetic_order": "none"}, "notes_on_the_results": {"notes": ["HSE06 with spin–orbit coupling wasn't run, since so plain a metal would have no gap with it either."]}, "run_times": {"this_property": ["HSE06 single point with band energies (13 atoms, 80 k-points, bands at 11 k-points): 62 s on 16 vCPUs (AMD EPYC)."]}}